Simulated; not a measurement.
{"material": "Fm-3m Cu(100) on Fm-3m Al(100)", "family": "joints between two conductors", "design": {"substrate": "Al", "film": "Cu", "fit": 1}, "method": "One abrupt interface between two stoichiometric slabs in vacuum, at 0 K, with the film strained to the substrate. Indices are on the axes of each space group's standard setting. Each crystal was relaxed beforehand in r²SCAN+rVV10 in VASP. The learned potential PET-MAD ranked its faces and endings, and with D3 chose the arrangement, and but for magnetic metals and some other magnets set the film's thinning and inner displacements and each slab's far face, which DFT holds as they are. r²SCAN+rVV10 in our DFT code (PAW, 480 eV, dipole correction) relaxed up to 6 Å on each side of the interface, and the same atoms of each slab alone, for up to three pairs of endings. The values are those of the pair with the highest work of separation less the cost of its two cuts, which is the potential's less what the bare slabs gain in DFT.", "check_against_measurements": {"summary": "The works were compared with published values for 30 pairs. The 6 pairs of solid elements, whose values rest on estimated surface energies, were 0.27 J/m² off (root mean square), but the 24 of a metal on a carbide, nitride or boride, mostly measured as liquid drops and then raised by 28% (the median by which the solid metals' calculated surface energies exceed their liquids' measured surface tensions), were 1.3 J/m² too high on average, and their differences hardly beat predicting none (1.15 against 1.26 J/m²). The work functions of 41 faces, nearly all of elements, were 0.31 eV off, and 0.11 eV too low on average. Works between other compounds, and the distance, are unchecked. About a fifth of the library was added after this comparison: most of its magnets, ordered alloys and semimetals, every crystal of over 24 atoms, and those with Pr, Nd or a noble gas.", "properties": {"work of separation": {"bar": "missed, with an error in a change of 1.18 J/m², against a bar of 0.45 and 1.44 for predicting no change", "least_change_taken_as_resolved": "1.45 J/m²"}, "contact potential": {"bar": "missed, with an error in a change of 0.41 eV, against a bar of 0.30 and 0.82 for predicting no change", "least_change_taken_as_resolved": "0.45 eV"}}}, "warnings": ["Nothing tests how far the two crystals would react in time, or whether this interface could be grown. Other faces, endings or oxygen contents can give very different values."], "substrate": {"formula": "Al", "space_group": "Fm-3m", "lattice_lengths_A": [3.978, 3.978, 3.978], "face": "(100)", "cells_in_the_ending": 1, "outer_planes_before_relaxing": "Al, Al at 2.0 Å", "bare_work_function_eV": 4.32}, "film": {"formula": "Cu", "space_group": "Fm-3m", "lattice_lengths_A": [3.569, 3.569, 3.569], "face": "(100)", "cells_in_the_ending": 1, "outer_planes_before_relaxing": "Cu, Cu at 1.8 Å", "note": "The lattice lengths are the unstrained crystal's, and the bare levels the strained film's.", "bare_work_function_eV": 4.59}, "fit": "5 cells of Cu(100) on 4 of Al(100), with [031] along [011], in 31.6 Å² and 59 atoms; the film is strained by −0.3% and −0.3% in the plane and +0.5% along its normal", "values": {"work_of_separation_J_per_m2": 3.21, "shortest_distance_across_A": 2.41, "contact_potential_eV": 0.28}, "standard_errors": {}, "definitions": {"work_of_separation_J_per_m2": "The energy to part the interface into two relaxed slabs, with the film still strained.", "shortest_distance_across_A": "The shortest distance between an atom of the substrate and one of the film.", "contact_potential_eV": "The film's work function less the substrate's, on the bare faces that join."}, "search": ["the learned potential PET-MAD, with D3's dispersion, relaxed 32 placings, and has a work of separation of 3.40 J/m² for this one"], "other_endings": [], "bonding": "shortest distance across 2.41 Å (Cu–Al, the film's atom first); contacts within 1.17 times their covalent radii and 0.7 Å of both atoms' shortest: Cu–Al 50.6 per nm² at 2.41–2.90 Å", "structure": {"cell_A": [[5.625, 0.0, 0.0], [0.0, 5.625, 0.0], [0.0, 0.0, 35.84]], "symbols": "Al Al Al Al Al Al Al Al Al Al Al Al Al Al Al Al Al Al Al Al Al Al Al Al Cu Cu Cu Cu Cu Cu Cu Cu Cu Cu Cu Cu Cu Cu Cu Cu Cu Cu Cu Cu Cu Cu Cu Cu Cu Cu Cu Cu Cu Cu Cu Cu Cu Cu Cu", "substrate_atoms": 24, "positions_from_the_learned_potential_A": [[1.4, 1.4, 6.6], [5.62, 5.62, 8.62], [1.41, 1.41, 10.64], [5.61, 0.02, 12.64], [1.41, 1.41, 14.72], [0.43, 5.28, 16.74], [1.4, 4.22, 6.6], [5.62, 2.81, 8.62], [1.41, 4.22, 10.64], [0.02, 2.83, 12.64], [1.41, 4.22, 14.53], [5.28, 2.39, 16.74], [4.22, 1.4, 6.6], [2.81, 5.62, 8.62], [4.22, 1.41, 10.64], [2.8, 5.61, 12.64], [4.22, 1.41, 14.53], [3.16, 0.43, 16.73], [4.22, 4.22, 6.6], [2.81, 2.81, 8.62], [4.22, 4.22, 10.64], [2.83, 2.8, 12.64], [4.22, 4.22, 14.74], [2.39, 3.17, 16.74], [2.54, 4.79, 29.24], [1.98, 3.1, 27.52], [2.54, 4.79, 25.73], [1.98, 3.1, 23.97], [2.54, 4.79, 22.21], [1.98, 3.09, 20.44], [2.52, 4.77, 18.67], [3.66, 2.54, 29.24], [3.1, 0.85, 27.52], [3.67, 2.54, 25.73], [3.1, 0.85, 23.97], [3.67, 2.54, 22.21], [3.08, 0.85, 20.44], [3.68, 2.52, 18.68], [0.29, 3.67, 29.24], [5.35, 1.98, 27.52], [0.29, 3.67, 25.73], [5.35, 1.98, 23.97], [0.29, 3.67, 22.21], [5.37, 1.98, 20.44], [0.31, 3.68, 18.67], [1.41, 1.42, 29.24], [0.85, 5.35, 27.52], [1.42, 1.42, 25.73], [0.85, 5.35, 23.97], [1.41, 1.42, 22.22], [0.85, 5.37, 20.44], [1.42, 1.41, 18.48], [4.79, 0.29, 29.24], [4.23, 4.23, 27.52], [4.79, 0.29, 25.73], [4.23, 4.23, 23.97], [4.79, 0.29, 22.21], [4.23, 4.23, 20.45], [4.77, 0.32, 18.67]], "relaxed_positions_A": [[1.4, 1.4, 6.6], [5.62, 5.62, 8.62], [1.41, 1.41, 10.64], [5.6, 0.02, 12.66], [1.41, 1.41, 14.82], [0.43, 5.28, 16.82], [1.4, 4.22, 6.6], [5.62, 2.81, 8.62], [1.41, 4.22, 10.64], [0.02, 2.84, 12.66], [1.41, 4.22, 14.6], [5.28, 2.4, 16.82], [4.22, 1.4, 6.6], [2.81, 5.62, 8.62], [4.22, 1.41, 10.64], [2.8, 5.6, 12.66], [4.22, 1.41, 14.6], [3.17, 0.43, 16.82], [4.22, 4.22, 6.6], [2.81, 2.81, 8.62], [4.22, 4.22, 10.64], [2.84, 2.8, 12.66], [4.22, 4.22, 14.81], [2.39, 3.17, 16.82], [2.53, 4.79, 29.39], [1.97, 3.1, 27.66], [2.54, 4.79, 25.88], [1.98, 3.1, 24.12], [2.54, 4.79, 22.32], [1.98, 3.08, 20.54], [2.52, 4.78, 18.76], [3.66, 2.54, 29.39], [3.1, 0.85, 27.66], [3.66, 2.54, 25.88], [3.1, 0.85, 24.12], [3.67, 2.54, 22.32], [3.08, 0.85, 20.54], [3.67, 2.52, 18.76], [0.28, 3.66, 29.39], [5.35, 1.98, 27.66], [0.29, 3.67, 25.88], [5.35, 1.98, 24.12], [0.29, 3.67, 22.32], [5.37, 1.98, 20.54], [0.31, 3.67, 18.76], [1.41, 1.41, 29.39], [0.85, 5.35, 27.66], [1.41, 1.41, 25.88], [0.85, 5.35, 24.12], [1.41, 1.41, 22.34], [0.85, 5.37, 20.54], [1.41, 1.41, 18.58], [4.78, 0.29, 29.39], [4.22, 4.23, 27.66], [4.79, 0.29, 25.88], [4.23, 4.23, 24.12], [4.78, 0.29, 22.32], [4.23, 4.23, 20.54], [4.78, 0.31, 18.76]], "largest_force_eV_per_A": 0.012}, "run_times": ["structure search with the learned potential PET-MAD and D3 (59 atoms): 97 s on 16 vCPUs (AMD EPYC).", "r²SCAN+rVV10 relaxation of a slab in our DFT code, 3 runs (24 to 59 atoms): 38 to 122 s each on 16 vCPUs (AMD EPYC).", "r²SCAN+rVV10 single point of a slab in our DFT code, 3 runs (24 to 59 atoms): 14 to 68 s each on 16 vCPUs (AMD EPYC)."]}